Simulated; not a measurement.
{"fragment": "SiH2Cl", "formula": "SiH2Cl", "covered_by": "(Cp)*, 3 in the cell, or 1.9 a nm²", "abbreviations": {"Cp": "cyclopentadienyl, C5H5"}, "face": "NiSi(111)", "about": "Part of a network of reactions for the thermal atomic layer deposition of NiSi on itself. The slab was cut from the crystal at rev-vdW-DF2's lattice (a = 5.156, b = 3.364, c = 5.600 Å), and is 8.2 Å thick, with its lowest 57% of atoms held and Ni and Si outermost. In rev-vdW-DF2 it had the lowest surface energy, by only 1 to 3%, of 39 endings of 9 low-index faces that aren't polar, each in its smallest cell, at chemical potentials midway between those of the film's equilibria with its two neighbouring solids. In rev-vdW-DF2's tests of this slab with Cl, CO and an adatom, a finer k-mesh than the energies' moved an energy of adsorption by up to 0.01 eV (0.8%), a wider cell (where the site was the same) by 0.009 eV (0.7%), and more held layers by 0.03 eV (2.3%), where the percentages are of those energies' mean size.", "method": "Plane-wave PAW DFT in our DFT code. rev-vdW-DF2 made the structures and vibrations, from starts that learned potentials proposed, and r²SCAN+rVV10, optB88-vdW and RPBE are single points on those structures. optB88-vdW is close kin to rev-vdW-DF2, so their agreement shows little. RPBE has no dispersion, so it binds large fragments too weakly, to the slab and to each other. A star marks what is adsorbed. Energies are electronic, with no zero-point energy unless they say so. PET-MAD ran with D3 dispersion. The slab is Ni56Si64, with its lowest 68 atoms held, in a cell of 1.54 nm² by 25 Å, with a dipole correction. Its k-mesh is 2×2 shifted for structures and 3×3 shifted for energies, which are extrapolated from a Gaussian smearing of 0.2 eV. Each energy had a search for lower electronic states. rev-vdW-DF2's also tested for a magnet, and the other methods have spin only where it found one. In a bond or a structure the slab's atoms are marked (s) and the layer's (l), and z is from the slab's highest atom under the layer alone. Atoms count as bonded within 1.22 times the sum of their covalent radii plus 0.1 Å, and hollows of different stacking aren't told apart. Wavenumbers are with the slab held still, so by the reduced mass the stretch of a bond to one of its atoms is too low, by up to about half where that atom is much the lighter. The layer is held still too, so the stretch of a heavy atom's bond to one of its light atoms can be several times too low. The layer's copies are spectators, and whatever the equation names is added to them. Every structure has that same count, which stay whole on the slab but are arranged anew, and its energy is taken against the layer alone, as its own search arranged it, which needn't be the lowest way. What is added can squeeze the spectators into the rest of a small cell, which can cost more than on a wide face at this coverage. Only a metal atom that is added, bare or in a complex, may bond to spectators, and not if one of its ligands is their like. Any other bond to one counts as another species, and so as another step. Whether such a layer would form, or last at a process's temperature, isn't tested here.", "the_layer_alone_in_rev-vdW-DF2": {"copies_by_their_bonds": {"C to 1 Si (×3)": 3}}, "known_errors": ["Against 9 binding energies of H, O and small molecules on Ru, Rh and Ir, derived from measurements, the mean absolute error was 0.33 eV (29% of the mean size) in rev-vdW-DF2, 0.49 (43%) in r²SCAN+rVV10, 0.33 (29%) in optB88-vdW and 0.29 (25%) in RPBE. In rev-vdW-DF2, all of them were too strong. RPBE's error is mostly that of NH₃ and two alkanes, which it binds too weakly or not at all. In rev-vdW-DF2, 7 differences between them of over 0.2 eV (0.61 on average) were 25% off, and 100% had the right sign. So rev-vdW-DF2 missed our pass mark (0.2 eV and 25%, with differences under 50% off and 85% right in sign). Trends between faces are barely tested. No measured case had a halogen, a precursor or a large ligand, or was on Mo or a compound.", "That check is of clean faces. Among spectators only two values were checked, water's binding among O on Ru and CO's barrier to burning among O on Rh (with 0.44 of a layer, against the measured 0.5), and the mean absolute error was 0.18 eV (20% of the mean size) in rev-vdW-DF2, 0.33 (37%) in r²SCAN+rVV10, 0.18 (21%) in optB88-vdW and 0.27 (30%) in RPBE. These are too few for a pass.", "A lower arrangement may exist. A fragment that is no step's reactant has seldom had such a start.", "Of 161 random states and tops on covered faces, a search twice as long from another seed found one lower by over 0.1 eV for 29 (18%), by 1.12 eV at most, and only a higher one for 25. It found one for 1 of the 2 that had none.", "In 14 random cases with no spin in the narrower cells, VASP's r²SCAN+rVV10 gave the saddles' heights over their two ends within 0.008 eV of this program's on average (1.0% of their mean size), and 0.04 eV at worst."], "search": "The learned potential PET-MAD relaxed 120 starts, and then 64 changes to the lowest. Some were set aside, as it bonded to a spectator (9 starts); it broke up (4 starts). Another learned potential relaxed the lowest again. DFT relaxed 4 of the proposed structures.", "reaction": "SiH4(g) + HCl(g) → SiH2Cl* + 1.5 H2(g)", "its_energy_eV": {"covered": {"rev-vdW-DF2": -1.83, "r²SCAN+rVV10": -1.94, "optB88-vdW": -1.97, "RPBE": -1.26, "range": "0.71 eV, 41% of their mean size (0.14 eV without RPBE)", "signs": "agree"}, "clean": {"rev-vdW-DF2": -1.77, "r²SCAN+rVV10": -1.88, "optB88-vdW": -1.83, "RPBE": -1.18}}, "rise_from_the_clean_face_eV": {"rev-vdW-DF2": -0.07, "r²SCAN+rVV10": -0.05, "optB88-vdW": -0.15, "RPBE": -0.08, "range": "0.10 eV, of values near zero (0.10 eV without RPBE)", "signs": "agree"}, "in_rev-vdW-DF2": {"bonded": "Si to 1 Si", "bonded_on_the_clean_face": "Si to 1 Si", "bonds_to_the_slab_Å": {"Si1–Si(s)": [2.35]}, "own_bonds_Å": {"Si1–H2": 1.5, "Si1–H3": 1.49, "Si1–Cl4": 2.11}, "bader_charge_e": -0.21, "bader_charges_e": {"Si1": 1.85, "H2": -0.65, "H3": -0.65, "Cl4": -0.77}, "work_function_eV": {"the_layer_alone": 3.72, "with_it": 4.11}, "wavenumbers_cm-1": "23 37 103 107 284 448 474 639 747 900 2100 2134", "to_the_nearest_spectators_Å": ["H2–H(l) 2.34", "H2–H(l) 3.09", "Cl4–H(l) 3.18"], "structure_Å": "Si1 0.00 0.00 2.31; H2 0.45 1.32 2.87; H3 -1.41 -0.22 2.75; Cl4 1.15 -1.45 3.33; Si(s) 0.40 -0.28 0.01; H(l) 2.02 2.84 2.01; H(l) -0.98 4.02 2.45; H(l) 3.31 -3.42 2.09"}, "notes": ["Some of the clean face's values are from a cell of another width."], "run_times": ["a search for a fragment's layers with the learned potential PET-MAD (200 atoms): 3,803 s on 16 vCPUs (AMD EPYC).", "anneals by molecular dynamics, and relaxations with a learned potential, and not DFT (150 atoms): 98 s on one shared H100.", "relaxations with a learned potential, and not DFT, 2 runs (150 to 154 atoms): 2 to 3 s each on one shared H100.", "rev-vdW-DF2 relaxation of a slab in our DFT code, 8 runs (150 to 154 atoms): 101 to 484 s each on 16 vCPUs (AMD EPYC, Intel Xeon).", "rev-vdW-DF2 single point on a slab in our DFT code, with a search for lower electronic states, 4 runs (150 to 154 atoms): 44 to 1,449 s each on 16 vCPUs (AMD EPYC, Intel Xeon).", "a search for a fragment's poses with the learned potential PET-MAD (124 atoms): 229 s on 16 vCPUs (Intel Xeon).", "a search for a fragment's poses among spectators with the learned potential PET-MAD (154 atoms): 757 s on 16 vCPUs (AMD EPYC).", "r²SCAN+rVV10 single point on a slab in our DFT code, with a search for lower electronic states, 2 runs (150 to 154 atoms): 240 to 278 s each on 16 vCPUs (AMD EPYC).", "optB88-vdW single point on a slab in our DFT code, with a search for lower electronic states, 2 runs (150 to 154 atoms): 192 to 214 s each on 16 vCPUs (Intel Xeon).", "RPBE single point on a slab in our DFT code, with a search for lower electronic states, 2 runs (150 to 154 atoms): 123 to 289 s each on 16 vCPUs (Intel Xeon).", "rev-vdW-DF2 force constants of an adsorbate by finite differences in our DFT code (154 atoms): 552 s on 16 vCPUs (AMD EPYC)."]}